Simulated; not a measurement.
{"formula": "Zr4InGaN2", "space_group": "P-6m2", "property": "electric field gradients and quadrupole couplings", "method": {"name": "r²SCAN", "program": "dft", "known_error": "In our tests on 74 crystals, 83 quadrupole couplings of various elements lay typically 10% from the measured ones, and within 25% four times in five, though small ones can be far off."}, "notes": ["The gradients are for atoms at rest. Vzz is the tensor's principal value of largest size. A coupling is the size of eQVzz/h, for the isotope's tabulated quadrupole moment Q (Stone, IAEA, INDC(NDS)-0833, 2021). A site's number counts its element's sites in the structure's order.", "Spin–orbit coupling is left out, which can move the gradients at and beside In. In our tests it moved some heavy elements' by next to nothing, and Bi's in Bi₂Se₃ by over half.", "At Zr1, Zr2, In and N, a coarser mesh of k-points may change the gradient by up to a quarter, or by 0.04 × 10²¹ V/m² where it is small."], "structure": {"cell": {"a": 3.28, "c": 14.408}, "sites": [["Zr", "2g", 0, 0, 0.3469], ["Zr", "2h", "1/3", "2/3", 0.1722], ["In", "1a", 0, 0, 0], ["Ga", "1d", "1/3", "2/3", 0.5], ["N", "2i", "2/3", "1/3", 0.2593]], "relaxed_in": "r²SCAN", "starting_structure": "a calculated one from the Open Quantum Materials Database"}, "values": {"sites": {"Zr1": {"Vzz_1e21_V_per_m2": 1.77, "asymmetry": 0.0, "isotope": "91Zr", "quadrupole_coupling_size_MHz": 7.55, "highest_NQR_line_MHz": 2.26}, "Zr2": {"Vzz_1e21_V_per_m2": 3.3, "asymmetry": 0.0, "isotope": "91Zr", "quadrupole_coupling_size_MHz": 14.0, "highest_NQR_line_MHz": 4.21}, "In": {"Vzz_1e21_V_per_m2": -24.4, "asymmetry": 0.0, "isotope": "115In", "quadrupole_coupling_size_MHz": 456, "highest_NQR_line_MHz": 76.0}, "Ga": {"Vzz_1e21_V_per_m2": -15.7, "asymmetry": 0.0, "Vzz_axis": "along c", "isotope": "69Ga", "quadrupole_coupling_size_MHz": 65.1, "highest_NQR_line_MHz": 32.5}, "N": {"Vzz_1e21_V_per_m2": -0.15, "asymmetry": 0.0, "isotope": "14N", "quadrupole_coupling_size_MHz": 0.073, "highest_NQR_line_MHz": 0.055}}}, "ground_state": {"method": "r²SCAN", "program": "dft", "energy_above_hull_meV_per_atom": 36, "magnetic_order": "none"}, "notes_on_the_results": {"notes": ["By Löwdin's projections, Ga's p orbital along the axis of Vzz holds 1.05 electrons, and the two across it 0.65 each on average. These counts move charge from anions to cations, so they compare only between sites with like neighbours, and to about 0.03 electron. In our tests such counts followed large changes of a gradient, but not always those of about 10%."]}, "run_times": {"this_property": ["r²SCAN single point with electric field gradients (8 atoms, 3,750 k-points): 19 s on 16 vCPUs (AMD EPYC).", "r²SCAN single point with electric field gradients (8 atoms, 1,805 k-points): 30 s on 4 vCPUs (AMD EPYC).", "r²SCAN single point (8 atoms, 900 k-points): 24 s on 4 vCPUs (AMD EPYC).", "Together these used 8.7 vCPU-minutes."]}}